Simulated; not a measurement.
{"what": "The least recoil energy that knocks F off a surface, as in sputtering and in the ion step of plasma atomic layer etching", "surface": "bare MgO(100), then modified (O replaced by 2 F: 1 in the cell, or 0.7 per nm²)", "kick": "It's given to the F atom, along the outward normal.", "series": "Other records change the material, its ending, the modifier, its coverage, the kicked atoms or the angle.", "method": "Born–Oppenheimer molecular dynamics in plane-wave PAW DFT, with r²SCAN in VASP, a cutoff of 400 eV and no dipole correction. It has Γ alone, Gaussian smearing of 0.08 eV, whose free energy it follows, and the PAW files F, Mg and O.", "search": "The kicked atoms are given one common velocity, and the rest start still, at 0 K. Velocity Verlet moves them on VASP's forces, with no thermostat and a time step that keeps each move under about 0.1 Å. As bonds stretch, the electrons are solved again from spin-polarised starts, and a lower state is taken. A trial near the threshold then goes back to about where that state became the lower. The energy that it still gains is added to the outward motion of the kicked atoms and their ligands. A trial ends once the leading atom has turned back, or has come clear, with whatever it carries, by 2.5 Å more than the covalent radii's sum and at least 4 Å, or by 0.8 Å less once it's over the whole slab and pulled by under 0.2 eV/Å. One that does neither in 1.6 ps or 700 steps, or that nears the slab's next image, counts as not leaving. One that is clear counts as leaving if it has energy to spare. That is its kinetic energy along the normal, less the binding that remains and the numerical drift of the total energy, of which a hot molecule, or one with atoms that weren't kicked, is charged only its rise's share. The binding comes from the slab and the fragment calculated apart, each neutral and as it stands. Kicks are tried until one that takes it off and one that doesn't lie within 6%. That assumes that a stronger kick never does less, which can fail where the atom runs into others or can take them with it. Where that seemed likely, a weaker kick was tried too.", "limits": "This is one site and one direction, and counts only the first flight. What leaves is taken to be neutral, and the electrons stay in their lowest state that was found. Their total spin is free to change, which a real flight may be too quick for, and would then cost more. There are no vibrations, which would spread the threshold, and no spin–orbit coupling, which would lower it for a heavy open-shell atom. It isn't the ion energy at which sputtering begins, since an ion passes on only part of its energy, and that has to be turned outwards.", "check_against_measurements": "Three thresholds in r²SCAN were checked against electron-beam damage. A threshold's largest part is the energy to free an atom, which was checked by 24 elements' cohesive energies, without zero-point or spin–orbit terms. In r²SCAN those are a mean of 0.36 eV (6%) off, and the differences between elements 0.51 eV (25%), of which 94% have the right sign. The three thresholds meet the marks that were set beforehand, and those differences miss theirs, of 20%. Neither check has a surface of this sort, so it's unchecked.", "slab": "Mg₄₈F₂O₄₇, over 141 Å². The slab was cut from the bulk crystal, with 3 planes, of which the lowest is held. Its back is bare and relaxed. The modified layer is the lowest, in r²SCAN+rVV10 in our DFT code, of those that learned potentials proposed after 5,326 trial structures. A plasma leaves a layer that is less ordered, and often thicker. Its lattice is r²SCAN+rVV10's, from our DFT code. Its free atoms were relaxed in r²SCAN in VASP, to a largest force of 0.04 eV/Å.", "threshold_in_r²SCAN": {"eV": 7.11, "between_eV": [6.811, 7.186], "found": "where the spare energy vanishes, by interpolation", "the_F_leaves_just_above_it_as": "F", "ratio_to_the_frozen_removal_energy": 1.03}, "doubts": ["Some of these results are doubtful; see the notes after them."], "the_kicked_atoms": {"about": "In r²SCAN, before the kick. Bonds are judged by distance, up to 1.25 times the covalent radii's sum, but none is counted between a compound's cations, and only one for an H on a non-metal. Bader's charges scatter by about 0.1 e between like atoms.", "kicked_mass_Da": 19.0, "depth_of_the_F_under_the_highest_atom_Å": 0.0, "bonds_to_the_rest_Å": {"F–Mg": [2.04, 2.05]}, "Bader_charges_e": {"the_kicked_F": -0.89, "mean_of_the_atoms_that_hold_it": {"Mg": 1.7}}, "the_slab's_gap_on_these_k_points_eV": 4.19}, "frozen_removal_energy": {"about": "The energy to take the kicked atoms far away with every atom frozen, theirs and the slab's, as single points on the r²SCAN structure. The slab and the free atoms are each neutral, and each the lowest that a few starting spins led to. The other methods start from r²SCAN's electronic states, and only rVV10 has long-range dispersion. Nothing relaxes, so it's more than a desorption energy.", "eV": {"r²SCAN": 6.91, "r²SCAN+rVV10": 6.93, "PBEsol": 7.02, "RPBE": 6.53, "HSE06": 6.7}, "the_methods": "agree that it costs energy", "spread_eV": 0.49, "spread_%_of_r²SCAN's": 7.0, "moments_in_r²SCAN_μB": {"free F": 1, "the slab that is left": 1.0}}, "trials_in_r²SCAN": [{"kick_eV": 6.811, "outcome": "F comes clear, but would fall back", "after_fs": 42, "steps_calculated": 31, "highest_rise_Å": 2.77, "kinetic_energy_along_the_normal_eV": 2.86, "binding_that_remains_eV": 3.12, "spare_eV": -0.28, "drift_of_the_total_energy_%_of_the_kick": 0.4}, {"kick_eV": 7.186, "outcome": "F leaves", "after_fs": 40, "steps_calculated": 31, "highest_rise_Å": 2.77, "kinetic_energy_along_the_normal_eV": 3.23, "binding_that_remains_eV": 3.12, "spare_eV": 0.07, "drift_of_the_total_energy_%_of_the_kick": 0.5}, {"kick_eV": 7.581, "outcome": "F leaves", "after_fs": 38, "steps_calculated": 31, "highest_rise_Å": 2.77, "kinetic_energy_along_the_normal_eV": 3.62, "binding_that_remains_eV": 3.13, "spare_eV": 0.44, "drift_of_the_total_energy_%_of_the_kick": 0.7}, {"kick_eV": 9.98, "outcome": "F leaves", "after_fs": 32, "steps_calculated": 31, "highest_rise_Å": 2.78, "kinetic_energy_along_the_normal_eV": 5.92, "binding_that_remains_eV": 3.11, "spare_eV": 2.78, "drift_of_the_total_energy_%_of_the_kick": 0.3}], "the_slowest_flight_that_left": {"about": "In r²SCAN, after the kick of 7.186 eV. The rise, the kinetic energy and the pull are along the normal, for the centre of mass of the kicked atoms with any ligands that hung on them, less any that have broken away. Their moment is that within the PAW spheres, which hold only part of it.", "columns": ["fs", "rise_Å", "kinetic_energy_eV", "the_cell's_potential_energy_eV", "pull_back_eV_per_Å", "moment_μB"], "rows": [[6.42, 0.54, 6.46, 0.73, 2.06, 0.0], [13.35, 1.07, 5.32, 1.78, 2.04, 0.0], [19.68, 1.52, 4.52, 2.44, 1.6, 0.0], [27.95, 2.06, 3.82, 2.96, 1.02, 0.0], [35.35, 2.5, 3.41, 3.31, 0.77, 0.0]], "hardest_pull_eV_per_Å": 2.18, "at_a_rise_of_Å": 0.9, "as_F_comes_clear": {"angle_from_the_normal_deg": 1, "kinetic_energy_of_its_sideways_motion_eV": 0.0, "kinetic_energy_of_the_slab_eV": 0.48, "largest_move_of_an_atom_of_the_slab_Å": 0.35}}, "least_energy_of_a_particle_that_could_give_the_kick": {"about": "By the kinematics of one elastic head-on collision, from the r²SCAN threshold. They hold only for one direct hit from behind the atom, as by an electron that has crossed a thin foil, and aren't thresholds for a plasma's ions.", "an_ion_eV": {"He": 12.4, "Ne": 7.12, "Ar": 8.14, "Kr": 11.8, "Xe": 16.1}, "an_electron_keV": 58.3}, "tests_of_the_method": {"The frozen removal energy in r²SCAN on a shifted 2×2 mesh": {"eV": 6.95, "difference_eV": 0.04, "difference_%": 0.6}}, "structure": {"about": "In Å, with atoms counted from 0.", "cell": [[11.866, 0.0, 0.0], [0.0, 11.866, 0.0], [0.0, 0.0, 19.9]], "symbols": ["Mg", "Mg", "Mg", "Mg", "Mg", "Mg", "Mg", "Mg", "Mg", "Mg", "Mg", "Mg", "Mg", "Mg", "Mg", "Mg", "O", "O", "O", "O", "O", "O", "O", "O", "O", "O", "O", "O", "O", "O", "O", "O", "Mg", "Mg", "Mg", "Mg", "Mg", "Mg", "Mg", "Mg", "Mg", "Mg", "Mg", "Mg", "Mg", "Mg", "Mg", "Mg", "O", "O", "O", "O", "O", "O", "O", "O", "O", "O", "O", "O", "O", "O", "O", "O", "Mg", "Mg", "Mg", "Mg", "Mg", "Mg", "Mg", "Mg", "Mg", "Mg", "Mg", "Mg", "Mg", "Mg", "Mg", "Mg", "O", "O", "O", "O", "O", "O", "O", "O", "O", "O", "O", "O", "O", "O", "O", "F", "F"], "positions": [[11.847, 11.859, 2.04], [11.847, 2.96, 2.04], [11.847, 5.926, 2.04], [11.847, 8.892, 2.04], [2.948, 11.859, 2.04], [2.948, 2.96, 2.04], [2.948, 5.926, 2.04], [2.948, 8.892, 2.04], [5.915, 11.859, 2.04], [5.915, 2.96, 2.04], [5.915, 5.926, 2.04], [5.915, 8.892, 2.04], [8.881, 11.859, 2.04], [8.881, 2.96, 2.04], [8.881, 5.926, 2.04], [8.881, 8.892, 2.04], [1.464, 1.476, 2.0], [1.464, 4.442, 2.0], [1.464, 7.408, 2.0], [1.464, 10.375, 2.0], [4.431, 1.476, 2.0], [4.431, 4.442, 2.0], [4.431, 7.408, 2.0], [4.431, 10.375, 2.0], [7.397, 1.476, 2.0], [7.397, 4.442, 2.0], [7.397, 7.408, 2.0], [7.397, 10.375, 2.0], [10.364, 1.476, 2.0], [10.364, 4.442, 2.0], [10.364, 7.408, 2.0], [10.364, 10.375, 2.0], [1.473, 1.458, 4.139], [1.465, 4.443, 4.126], [1.474, 7.427, 4.139], [1.47, 10.375, 4.124], [4.409, 1.452, 4.144], [4.429, 4.442, 4.123], [4.412, 7.43, 4.144], [4.418, 10.375, 4.036], [7.404, 1.486, 4.101], [7.397, 4.443, 4.12], [7.404, 7.399, 4.1], [7.4, 10.376, 4.109], [10.368, 1.48, 4.11], [10.37, 4.443, 4.117], [10.367, 7.405, 4.11], [10.365, 10.375, 4.105], [11.831, 11.872, 4.099], [11.851, 2.96, 4.122], [11.851, 5.926, 4.122], [11.831, 8.878, 4.099], [2.96, 11.841, 4.149], [2.951, 2.953, 4.132], [2.952, 5.931, 4.132], [2.962, 8.908, 4.15], [5.922, 11.862, 4.109], [5.91, 2.954, 4.128], [5.911, 5.93, 4.127], [5.922, 8.888, 4.109], [8.875, 11.86, 4.113], [8.882, 2.963, 4.113], [8.882, 5.923, 4.113], [8.874, 8.892, 4.113], [11.809, 11.85, 6.171], [11.847, 2.957, 6.199], [11.846, 5.924, 6.199], [11.81, 8.896, 6.171], [2.832, 11.818, 6.457], [2.942, 2.947, 6.204], [2.943, 5.934, 6.205], [2.834, 8.927, 6.455], [5.989, 11.929, 6.165], [5.917, 2.966, 6.199], [5.916, 5.916, 6.199], [5.989, 8.82, 6.166], [8.89, 11.86, 6.184], [8.89, 2.964, 6.188], [8.888, 5.923, 6.187], [8.888, 8.89, 6.184], [1.468, 4.442, 6.239], [1.447, 7.406, 6.268], [1.343, 10.373, 6.125], [4.433, 4.441, 6.244], [4.436, 7.463, 6.272], [7.415, 1.49, 6.228], [7.399, 4.443, 6.236], [7.413, 7.395, 6.227], [7.371, 10.375, 6.239], [10.357, 1.477, 6.228], [10.364, 4.442, 6.236], [10.356, 7.407, 6.228], [10.322, 10.374, 6.223], [4.436, 13.283, 6.272], [1.447, 13.341, 6.268], [3.181, 10.376, 7.864], [4.646, 10.374, 6.007]], "held_atoms": [0, 1, 2, 3, 4, 5, 6, 7, 8, 9, 10, 11, 12, 13, 14, 15, 16, 17, 18, 19, 20, 21, 22, 23, 24, 25, 26, 27, 28, 29, 30, 31], "kicked_atoms": [95], "direction_of_the_kick": [0, 0, 1], "moves_of_over_0.2_Å_by_the_end_of_the_trial_at_7.186_eV": {"O 82": [0.25, 0.0, 0.22], "F 95": [-0.02, 0.0, 2.77], "F 96": [-0.24, 0.0, 0.26]}}, "notes_on_the_results": {"doubts": ["At 7.186 eV, F came clear with no moment, though it has an odd number of electrons when neutral. So it's probably an ion there, and the binding that remains, 3.12 eV (43% of the kick), includes the cost of making it neutral. As an ion, it may leave after a weaker kick."]}, "run_times": ["r²SCAN relaxation in VASP (97 atoms): 512 s on 16 vCPUs (AMD EPYC).", "single point in VASP (r²SCAN), 8 runs (96 to 97 atoms): 75 to 583 s each on 16 vCPUs (AMD EPYC, Intel Xeon).", "single points of a free atom or molecule in VASP, in several spin states (r²SCAN) (1 atoms): 45 s on 16 vCPUs (AMD EPYC).", "a leg of a r²SCAN trajectory in VASP, 4 runs (97 atoms): 2,183 to 2,927 s each on 16 vCPUs (Intel Xeon).", "single points in VASP (r²SCAN, r²SCAN+rVV10, PBEsol, RPBE), 2 runs (96 to 97 atoms): 172 to 373 s each on 16 vCPUs (Intel Xeon).", "single points of a free atom or molecule in VASP, in several spin states (r²SCAN, r²SCAN+rVV10, PBEsol, RPBE) (1 atoms): 59 s on 16 vCPUs (AMD EPYC).", "r²SCAN single point in VASP, with Bader's charges by critic2 (97 atoms): 257 s on 16 vCPUs (AMD EPYC).", "single points in VASP (r²SCAN, HSE06), 2 runs (96 to 97 atoms): 378 to 709 s each on 16 vCPUs (AMD EPYC, Intel Xeon).", "single points of a free atom or molecule in VASP, in several spin states (r²SCAN, HSE06) (1 atoms): 47 s on 16 vCPUs (AMD EPYC)."]}